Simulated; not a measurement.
{"formula": "Mg2FeSbO6", "space_group": "R3", "property": "infrared spectrum", "method": {"name": "r²SCAN+U (U = 2.5 eV on Fe), from the harmonic vibrations at Γ and the Born charges, with those charges from Berry phases, and with the electronic permittivity in HSE06", "program": "dft", "known_error": "In our tests of r²SCAN on 200 measured infrared and Raman lines of 41 crystals, half of the frequencies were within 1.6% and nine in ten within 7%, soft ones worst, but no intensity was compared with a measurement; none of those tests was on a magnet."}, "notes": ["In our tests HSE06's electronic permittivity was 5% below the measured one in MnO, and 7 to 25% below PBEsol+U's in four oxides.", "By symmetry, the optical modes are 9A + 9E, seen in both Raman and infrared spectra.", "Only a few kinds of bond are examined in naming a mode's motion, so it may also stretch others.", "The magnetic order has less symmetry than the atoms, and the modes are averaged over its domains, so any splitting that it causes is left out.", "The lines are at their harmonic, transverse frequencies. Stability away from Γ wasn't calculated. Intensities are areas, averaged over directions and for a mole of the formula as it's written. A relative one has the largest as 100. Brackets give the direction of the field that is absorbed. Only the main shares of the kinetic energy are given.", "The values leave out spin–orbit coupling.", "The remaining notes are on the crystal's structure and ground state.", "In our tests on oxides, the gap in r²SCAN with a U missed measured ones by 0.5 eV on average, and was about as often too wide as too narrow.", "r²SCAN+U can choose the wrong magnetic order, or give one to a crystal that really has none."], "values": {"infrared_active_lines": 18, "strongest_line_cm-1": 435, "its_intensity_km_per_mol": 1679, "total_intensity_km_per_mol": 7966, "highest_polar_longitudinal_frequency_cm-1": 752, "lines": [{"frequency_cm-1": 211, "symmetry": "A (∥ c)", "relative_intensity": 7, "raman_active": true, "kinetic_energy": "Fe 46%, Mg 33%, Sb 17%"}, {"frequency_cm-1": 245, "symmetry": "E (⊥ c)", "relative_intensity": 23, "raman_active": true, "kinetic_energy": "Fe 59%, Sb 21%"}, {"frequency_cm-1": 267, "symmetry": "A (∥ c)", "relative_intensity": 34, "raman_active": true, "kinetic_energy": "O 36%, Mg 25%, Fe 22%"}, {"frequency_cm-1": 286, "symmetry": "E (⊥ c)", "relative_intensity": 6, "raman_active": true, "kinetic_energy": "O 71%, Mg 25%"}, {"frequency_cm-1": 296, "symmetry": "E (⊥ c)", "relative_intensity": 26, "raman_active": true, "kinetic_energy": "O 65%, Mg 20%"}, {"frequency_cm-1": 308, "symmetry": "A (∥ c)", "relative_intensity": 41, "raman_active": true, "kinetic_energy": "Mg 61%, O 38%"}, {"frequency_cm-1": 327, "symmetry": "E (⊥ c)", "relative_intensity": 6, "raman_active": true, "kinetic_energy": "O 46%, Mg 36%"}, {"frequency_cm-1": 379, "symmetry": "E (⊥ c)", "relative_intensity": 32, "raman_active": true, "kinetic_energy": "Mg 54%, O 33%"}, {"frequency_cm-1": 394, "symmetry": "A (∥ c)", "relative_intensity": 3, "raman_active": true, "kinetic_energy": "Mg 52%, O 18%, Sb 18%"}, {"frequency_cm-1": 421, "symmetry": "A (∥ c)", "relative_intensity": 1, "raman_active": true, "kinetic_energy": "O 91%"}, {"frequency_cm-1": 435, "symmetry": "E (⊥ c)", "relative_intensity": 100, "raman_active": true, "kinetic_energy": "O 62%, Mg 36%"}, {"frequency_cm-1": 455, "symmetry": "A (∥ c)", "relative_intensity": 22, "raman_active": true, "kinetic_energy": "O 90%"}, {"frequency_cm-1": 492, "symmetry": "E (⊥ c)", "relative_intensity": 77, "raman_active": true, "kinetic_energy": "O 87%"}, {"frequency_cm-1": 523, "symmetry": "A (∥ c)", "relative_intensity": 6, "raman_active": true, "kinetic_energy": "O 97%"}, {"frequency_cm-1": 541, "symmetry": "E (⊥ c)", "relative_intensity": 13, "raman_active": true, "kinetic_energy": "O 97%", "motion": "stretches Sb–O and Fe–O"}, {"frequency_cm-1": 598, "symmetry": "A (∥ c)", "relative_intensity": 44, "raman_active": true, "kinetic_energy": "O 96%", "motion": "stretches Sb–O"}, {"frequency_cm-1": 651, "symmetry": "E (⊥ c)", "relative_intensity": 34, "raman_active": true, "kinetic_energy": "O 96%", "motion": "stretches Sb–O"}, {"frequency_cm-1": 711, "symmetry": "A (∥ c)", "relative_intensity": 0, "raman_active": true, "kinetic_energy": "O 100%", "motion": "stretches Sb–O and Fe–O"}]}, "structure": {"cell": {"a": 5.149, "c": 13.811}, "sites": [["Mg", "3a", 0, 0, 0], ["Mg", "3a", 0, 0, 0.4955], ["Fe", "3a", 0, 0, 0.2104], ["Sb", "3a", 0, 0, 0.7038], ["O", "9b", 0.0385, 0.3514, 0.7719], ["O", "9b", 0.042, 0.6813, 0.2741]], "relaxed_in": "r²SCAN+U (U = 2.5 eV on Fe)", "starting_structure": "a calculated one from the Alexandria database"}, "ground_state": {"method": "r²SCAN+U", "program": "dft", "energy_above_hull_meV_per_atom": 16, "magnetic_order": "antiferromagnetic"}, "notes_on_the_results": {"notes": ["The Born charges, as means over directions and each element's atoms, are 2.07 for Mg, 3.78 for Fe, 5.00 for Sb and −2.15 for O. A line's dipole needn't follow from the mean Born charges, since their principal values run from −3.18 to −1.55 for O."]}, "run_times": {"this_property": ["r²SCAN+U finite-difference Γ-point phonons with their ground state (20 atoms, 72 k-points, spin-polarised): 9.6 min on 16 vCPUs (AMD EPYC).", "r²SCAN+U single point with Berry-phase polarisation, 61 runs (20 atoms, 144 k-points, spin-polarised): 20 to 39 s each on 16 vCPUs, summing to 31 min.", "HSE06 single point (20 atoms, 24 k-points, spin-polarised): 35 s on 16 vCPUs (AMD EPYC).", "HSE06 DFPT permittivity and Born charges with their ground state (20 atoms, 24 k-points, further k-points of its own for the field's response, spin-polarised): 4.0 min on 32 vCPUs (AMD EPYC).", "Together these used 13 vCPU-hours."]}}